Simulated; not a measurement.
{"formula": "Gd2VO4(AsO4)", "space_group": "I-4m2", "property": "electric field gradients and quadrupole couplings", "method": {"name": "r²SCAN", "program": "dft", "known_error": "In our tests on 74 crystals, none a known magnet or with a U, 83 quadrupole couplings lay typically 10% from the measured ones, but small ones can be far off, and in four salts with nearly degenerate d orbitals Fe's Mössbauer splittings were mostly 1.6 to 3 times too large."}, "notes": ["The gradients are for atoms at rest. Vzz is the tensor's principal value of largest size. A coupling is the size of eQVzz/h, for the isotope's tabulated quadrupole moment Q (Stone, IAEA, INDC(NDS)-0833, 2021). A site's number counts its element's sites in the structure's order.", "Spin–orbit coupling is left out, which can move the gradients at and beside Gd. In our tests it moved some heavy elements' by next to nothing, and Bi's in Bi₂Se₃ by over half.", "The gradient at Gd1 and Gd2 is less sure than the known error says: in our tests on three metals, Gd's was 0.4 to 1.6 times the measured one.", "The gradients are those of the magnetic state, whose order, uneven filling of the orbitals or slight distortion can give a site a gradient or an asymmetry that the structure's symmetry forbids. Where it makes a site's atoms differ, the largest is given. An NQR line leaves out the hyperfine field of that order, which would split it.", "The remaining notes are on the crystal's structure and ground state.", "In a wide-gap oxide of Ti, V, Nb, Ta, Mo or W, the gap in r²SCAN is typically 0 to 15% below the measured edge of absorption, by our tests.", "r²SCAN can choose the wrong magnetic order, or give one to a crystal that really has none."], "caution": "The crystal's structure or ground state is in some doubt; see the notes after the results.", "values": {"sites": {"Gd1": {"Vzz_1e21_V_per_m2": 3.27, "asymmetry": 0.0, "isotope": "155Gd", "quadrupole_coupling_size_MHz": 100, "highest_NQR_line_MHz": 50.2}, "Gd2": {"Vzz_1e21_V_per_m2": 1.01, "asymmetry": 0.0, "isotope": "155Gd", "quadrupole_coupling_size_MHz": 30.9, "highest_NQR_line_MHz": 15.5}, "V": {"Vzz_1e21_V_per_m2": -4.47, "asymmetry": 0.0, "isotope": "51V", "quadrupole_coupling_size_MHz": 5.62, "highest_NQR_line_MHz": 1.2}, "As": {"Vzz_1e21_V_per_m2": -3.3, "asymmetry": 0.0, "Vzz_axis": "along c", "isotope": "75As", "quadrupole_coupling_size_MHz": 24.8, "highest_NQR_line_MHz": 12.4}, "O1": {"Vzz_1e21_V_per_m2": 1.98, "asymmetry": 0.69, "isotope": "17O", "quadrupole_coupling_size_MHz": 1.23, "highest_NQR_line_MHz": 0.342}, "O2": {"Vzz_1e21_V_per_m2": 12.7, "asymmetry": 0.08, "isotope": "17O", "quadrupole_coupling_size_MHz": 7.84, "highest_NQR_line_MHz": 2.35}}}, "structure": {"cell": {"a": 7.185, "c": 6.351}, "sites": [["Gd", "2a", 0, 0, 0], ["Gd", "2c", 0, 0.5, 0.25], ["V", "2b", 0, 0, 0.5], ["As", "2d", 0, 0.5, 0.75], ["O", "8i", 0.1822, 0, 0.6726], ["O", "8i", 0.32, 0, 0.079]], "relaxed_in": "r²SCAN", "starting_structure": "a calculated one, made by putting other elements into a structure from the Materials Project or the Crystallography Open Database and relaxing it with the learned potential PET-OMat"}, "ground_state": {"method": "r²SCAN", "program": "dft", "energy_above_hull_meV_per_atom": 0, "magnetic_order": "ferrimagnetic", "kind_of_order_is_decided_in_this_method": false}, "notes_on_the_results": {"notes": ["By Löwdin's projections, As's p orbital along the axis of Vzz holds 0.66 electrons, and the two across it 0.67 each on average. These counts move charge from anions to cations, so they compare only between sites with like neighbours, and to about 0.03 electron. In our tests an imbalance of under 0.2 electron followed the gradient poorly.", "The remaining notes are on the crystal's structure and ground state.", "The magnetic order is undecided, since the lowest states are too close to rank with confidence. Its opposed Gd moments are equal, as in an antiferromagnet, and it counts as ferrimagnetic only because no symmetry relates their sites."]}, "run_times": {"this_property": ["r²SCAN single point with electric field gradients (12 atoms, 256 k-points, spin-polarised): 1.8 min on 4 vCPUs (Intel Xeon).", "r²SCAN single point (12 atoms, 256 k-points, spin-polarised): 2.4 min on 4 vCPUs (Intel Xeon).", "Together these used 17 vCPU-minutes."]}}